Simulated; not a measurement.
{"formula": "Sr3Au3Sn", "space_group": "C2/m", "property": "Bader charges", "method": {"name": "r²SCAN, with Bader's analysis of the density", "program": "our DFT code", "known_error": "In our tests on over 100 crystals, our DFT code's and VASP's mean charges of an element differed by 0.01 e in the median, and by about 0.3 e at most, in perchlorates, where our DFT code's match a calculation with all the electrons."}, "notes": ["Sites are numbered by element in the order of the structure's list, and are given only where an element's atoms differ by 0.05 e or more.", "A Bader charge is not an oxidation state: in a salt it's usually smaller, and in an alloy it also counts how the atoms share the space.", "Our own script averages the atoms' charges, and gives any maximum of the density on a bond between two like atoms of a non-metal or metalloid to those atoms.", "Electrons between the atoms, as in an electride, count as an atom's unless the density has a maximum there.", "The values leave out spin–orbit coupling."], "structure": {"cell": {"a": 11.789, "b": 4.562, "c": 15.835, "beta": 109.58}, "sites": [["Sr", "4i", 0.0232, 0, 0.3849], ["Sr", "4i", 0.1059, 0, 0.9228], ["Sr", "4i", 0.2421, 0, 0.2292], ["Au", "4i", 0.3694, 0, 0.4584], ["Au", "4i", 0.3902, 0, 0.9235], ["Au", "4i", 0.4731, 0, 0.7711], ["Sn", "4i", 0.2616, 0, 0.6018]], "relaxed_in": "r²SCAN", "starting_structure": "a calculated one from the Alexandria database"}, "values": {"mean_charges_e": {"Sr": 1.37, "Au": -1.3, "Sn": -0.21}, "charges_of_unlike_sites_e": {"Au1": -1.15, "Au2": -1.32, "Au3": -1.43}, "mean_basin_volumes_Å3": {"Sr": 21.1, "Au": 36.1, "Sn": 29.0}}, "ground_state": {"method": "r²SCAN", "program": "our DFT code", "energy_above_hull_meV_per_atom": 59, "magnetic_order": "none"}, "run_times": {"this_property": ["Our DFT code, r²SCAN single point with Bader charges (14 atoms, 288 k-points): 22 s on 16 vCPUs (AMD EPYC)."]}}